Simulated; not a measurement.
{"formula": "Rb2MgNpS4", "space_group": "P2/m", "property": "magnetic ordering temperature, exchange couplings and magnons", "method": {"name": "r²SCAN linear response, with a classical Monte Carlo", "program": "The DFT code and UppASD 6.0.2", "known_error": "Our tests had too few crystals with such spins to give its error."}, "notes": ["These values belong to the calculated collinear order, which may well not be the real one, and another order would have others.", "The spins are turned slightly, with all the electrons free to relax, and the energy is mapped on E = −Σ J e·e over pairs of unit vectors, so a positive J favours parallel spins.", "The response is on a k-mesh of 48 points, with 172 empty bands and a smearing of 0.05 eV.", "The Curie–Weiss temperature is much rougher than an ordering temperature, and can have the wrong sign where couplings compete.", "With the same couplings, quantum spins S would have mean-field and Curie–Weiss temperatures (S + 1)/S times as large as these classical ones.", "The remaining notes are on the crystal's structure and ground state.", "A partly filled 5f shell has several states in r²SCAN, and a calculation can end in one that is up to 0.1 eV per atom above the lowest, with another gap and another ranking of the magnetic orders.", "The ground state's moments on neptunium are the spins alone, without the orbital moments that spin–orbit coupling brings. The real moments on neptunium, and their order, may be quite different, or they may vanish.", "r²SCAN puts the filled 5f levels of neptunium too high and the empty ones too low, so the real gap may be much wider than r²SCAN's.", "With spin–orbit coupling a gap in r²SCAN+rVV10 is usually too narrow, so it needn't be nearer the real one than the gap without.", "r²SCAN+rVV10 can choose the wrong magnetic order, or give one to a crystal that really has none."], "caution": "Some of these results are doubtful; see the notes after them.", "structure": {"cell": {"a": 6.757, "b": 4.035, "c": 7.935, "beta": 107.02}, "sites": [["Rb", "1a", 0, 0, 0], ["Rb", "1e", 0.5, 0.5, 0], ["Mg", "1f", 0, 0.5, 0.5], ["Np", "1g", 0.5, 0, 0.5], ["S", "2m", 0.2291, 0, 0.6854], ["S", "2n", 0.2658, 0.5, 0.3074]], "relaxed_in": "r²SCAN+rVV10", "starting_structure": "a calculated one from the Alexandria database"}, "values": {"neel_temperature_K": null}, "ground_state": {"method": "r²SCAN+rVV10", "program": "dft", "energy_above_hull_meV_per_atom": 22, "magnetic_order": "antiferromagnetic"}, "notes_on_the_results": {"notes": ["Because of the f moments of Np, none of the figures below is given as a value.", "In this calculation it is an insulator. Its spins are Np 2.99 μB, with what they induce around them. Spin–orbit coupling is left out, and the functional describes the f moments of Np badly, so what follows may be far from the truth.", "The chief couplings in meV, each with the first atom's number of such neighbours and how their spins lie: Np–Np +2.83 (2 at 4.04 Å, opposed), −0.14 (4 at 7.87 Å, opposed), −0.11 (2 at 8.07 Å, parallel).", "All of one atom's couplings add up to: Np −5.19 meV. In such a sum each counts as positive where it favours this order. The model fades them out between 7 and 14 Å, and each sum is of the faded ones, though the chief couplings are given whole. In the model, parallel spins lie 5.1 meV per spin below this order, with the structure held.", "Cooled in UppASD, the model ends in another collinear order, 5.6 meV per spin below this order. In that state the Np–Np pairs at 4.04 Å that are opposed in this order have a mean cosine of +1.00, and the Np–Np pairs at 6.76 Å that are parallel in this order have a mean cosine of −1.00.", "In a classical Monte Carlo (UppASD) the cooled state orders at 7.3 K, against 23 K in mean field. That state isn't the collinear order that was calculated. Couplings from small turns may not hold so far from the calculated order, so they suggest only that turning some spins would lower it. In one direction its order has next to no stiffness, since its layers or chains are hardly coupled or since couplings cancel, and a lone layer or chain of such spins never quite orders. So the Monte Carlo's figure is only an estimate: the temperature at which the order spreads across the finite sample that was simulated, or across one of its layers. Whether and where the real crystal orders would depend on its anisotropy and on quantum fluctuations, which are left out. The Curie–Weiss temperature is +19 K for these classical spins.", "In our tests this response put near neighbours' couplings up to about 4 meV too far in favour of the order that it started from. With couplings as weak as these, that can decide whether the order is stable, and raise its temperature and its magnons' energies and speeds."]}, "run_times": {"this_property": ["r²SCAN single point (16 atoms, 48 k-points, spin-polarised, light settings): 54 s on 16 vCPUs (Intel Xeon).", "r²SCAN single point with exchange couplings (16 atoms, 48 k-points, spin-polarised): 4.4 min on 16 vCPUs (Intel Xeon).", "UppASD, classical Heisenberg Monte Carlo temperature scan with the model's ground state (2 spins and 50 couplings per cell, supercells of some thousands of spins): 32 s on 16 vCPUs (AMD EPYC).", "Together these used 93 vCPU-minutes."]}}